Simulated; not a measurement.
{"formula": "La8Ir3PtTe4", "space_group": "R-3m", "property": "orbital make-up of the electronic states", "method": {"name": "r²SCAN+rVV10, with Löwdin's projections of the states", "program": "our DFT code", "known_error": "In our tests on 61 crystals, our DFT code and VASP agreed within 0.05 eV on a centre and 1 point on a share nine times in ten, but another choice of orbitals often changes a share by 10 to 60% of itself, and typically moves a centre by 0.1 eV, or by 0.3 for an early metal's d and 0.7 for a metal's p."}, "notes": ["Our DFT code projects the states on free atoms' orbitals, made orthogonal by Löwdin's method, and our own script averages over energy, so counts and shares are approximate.", "A shell's centre is the mean energy of the middle 80% of its filled states, over all its element's atoms, and its marks are the means around their 10% and 90% points. Its count includes its share of the bonds, so a formally empty shell has one too.", "Energies are from the Fermi level, and states are counted down to −12 eV, or −17 for La 5d, Te 5s and Te 5p. A shell may have gaps between its marks, so its centre is a mean and needn't be a level. Weight in a distant band can pull a mark far out, and the centre too.", "Densities of states are of both spins, and are converged to about 5%, except beside narrow peaks and in dips. Those at the Fermi level are averaged over about 0.1 eV, so beside a steep edge they take in its tail.", "The rest of the states lies in shells that aren't named, such as most elements' outer s, or in no orbital, as between the atoms. Most metals' empty p shells aren't projected on, so their neighbours' counts and shares take in part of that weight.", "The d shell of La is wide enough to take in part of the neighbours' states, so its weight in the filled states and at the Fermi level can be too high.", "The f shell of La is empty in the free atom, so its count is mixed in from other states, and its weight in the filled states and at the Fermi level depends much on the projection.", "These states are calculated without spin–orbit coupling, which would split Ir 5d, Pt 5d and Te 5p."], "values": {"filled_shells": {"La 5d": {"electrons_per_atom": 2.0, "centre_eV": -2.75, "lower_mark_eV": -5.2, "upper_mark_eV": -0.3}, "La 4f": {"electrons_per_atom": 0.2, "centre_eV": -2.25, "lower_mark_eV": -3.4, "upper_mark_eV": -0.7}, "Ir 5d": {"electrons_per_atom": 8.1, "centre_eV": -2.47, "lower_mark_eV": -3.2, "upper_mark_eV": -2.0}, "Pt 5d": {"electrons_per_atom": 9.0, "centre_eV": -3.63, "lower_mark_eV": -4.0, "upper_mark_eV": -2.8}, "Te 5s": {"electrons_per_atom": 1.6, "centre_eV": -11.35, "lower_mark_eV": -11.6, "upper_mark_eV": -10.9}, "Te 5p": {"electrons_per_atom": 4.4, "centre_eV": -3.0, "lower_mark_eV": -4.1, "upper_mark_eV": -1.8}}, "states_at_the_fermi_level_per_eV_per_atom": 0.79, "mean_states_per_eV_per_atom_in_ranges_from_the_fermi_level": {"−1.5 to 0 eV": 0.21, "−0.3 to 0 eV": 0.59, "0 to 0.3 eV": 0.62, "0 to 1.5 eV": 0.8}, "shares_at_the_fermi_level_percent": {"La 5d": 62, "Te 5p": 7, "La 4f": 6, "Ir 5d": 3, "the rest": 21}, "states_at_the_fermi_level_per_eV_per_atom_of_its_element": {"La 5d": 0.99, "La 4f": 0.097, "Ir 5d": 0.11, "Pt 5d": 0.058, "Te 5s": 0.016, "Te 5p": 0.23}}, "structure": {"cell": {"a": 8.561, "c": 22.777}, "sites": [["La", "6c", 0, 0, 0.2365], ["La", "18h", 0.1632, 0.8368, 0.0965], ["Ir", "9d", 0.5, 0, 0.5], ["Pt", "3b", 0, 0, 0.5], ["Te", "3a", 0, 0, 0], ["Te", "9e", 0.5, 0, 0]], "relaxed_in": "r²SCAN+rVV10", "starting_structure": "a calculated one from the Alexandria database"}, "ground_state": {"method": "r²SCAN+rVV10", "program": "our DFT code", "energy_above_hull_meV_per_atom": 25, "magnetic_order": "none"}, "notes_on_the_results": {"notes": ["Within 1.5 eV of the Fermi level the density of states, per eV and atom and averaged over about 0.1 eV, is highest (1.58) at +1.20 eV. It stays above half of that from +0.98 to +1.33 eV. Unaveraged, it is under 0.002, as in a gap or a very light band, from about −1.37 to −1.17 eV."]}, "run_times": {"this_property": ["Our DFT code, r²SCAN+rVV10 single point with density of states (16 atoms, 5×5×5 k-mesh, 10×10×10 k-mesh for the density of states): 1.7 min on 16 vCPUs (Intel Xeon)."]}}